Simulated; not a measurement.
{"subject": "3C-SiC with In on 3.12% of the Si sites (1.5×10²¹ cm⁻³)", "series": ["Dopants on 3.12% of the Si sites of 3C-SiC (1.5×10²¹ cm⁻³)", "In on Si in 3C-SiC"], "host": {"name": "3C-SiC", "space_group": "F-43m", "conventional_vectors_ang": {"a": [4.357, 0.0, 0.0], "b": [0.0, 0.0, 4.357], "c": [0.0, -4.357, 0.0]}, "about": "Its lattice was relaxed beforehand in our DFT code, with r²SCAN.", "conduction_edge_at": "X", "valence_edge_at": "Γ"}, "cell": {"about": "One neutral dopant in a periodic cell with the undoped lattice, so the dopants form an ordered array, all of them substitutional, with no pairs, clusters or compensating defects. It doesn't show whether so much can be dissolved, or how much of it would be active in a real sample. In particular, one neutral dopant can't form a negative DX centre by taking another's electron.", "formula": "Si31C32In", "nearest_dopants_apart_ang": 8.7, "vectors_ang": [[8.713, 0.0, 0.0], [0.0, 8.713, 0.0], [0.0, 0.0, 8.713]]}, "structure": {"method": "r²SCAN in VASP 6.6.1 (our patched build), on a k-mesh of 3×3×3, through Γ, with our own optimiser. PBEsol first relaxed 6 starts with no symmetry in a cell of 64 atoms: the dopant on its site, with its neighbours moved out or in, with a bond broken in either of two ways, and shaken. r²SCAN then relaxed the lowest few there, each with the symmetry that it nearly had, and the best once more with no symmetry and a bond stretched. A form with less symmetry is taken only if it's lower by about 0.03 eV. In r²SCAN, a dopant whose valence differs from the replaced atom's began with a moment, and unless one is given lost it, or was lower without it. A hybrid's own relaxation, which wasn't run, might trap a carrier that this leaves free.", "site": "Si site, beside 4 C", "point_group": "-43m", "keeps_the_site's_symmetry": true, "dopant's_move_ang": 0.0, "bonds_ang": ["C 2.122", "C 2.122", "C 2.122", "C 2.122"], "the_replaced_atom's_bonds_ang": ["C 1.887", "C 1.887", "C 1.887", "C 1.887"], "atoms_near_the_dopant_ang": ["In 0.000 0.000 0.000", "C 1.225 -1.225 -1.225", "C 1.225 1.225 1.225", "C -1.225 -1.225 1.225", "C -1.225 1.225 -1.225", "Si 0.012 2.202 2.202", "Si -0.012 2.202 -2.202", "Si -0.012 -2.202 2.202", "Si 0.012 -2.202 -2.202", "Si 2.202 0.012 2.202", "Si 2.202 -0.012 -2.202", "Si 2.202 2.202 0.012", "Si 2.202 -2.202 -0.012", "Si -2.202 -0.012 2.202", "Si -2.202 0.012 -2.202", "Si -2.202 2.202 -0.012", "Si -2.202 -2.202 0.012", "C 1.089 -1.089 3.267", "C 1.089 1.089 -3.267", "C 1.089 3.267 -1.089", "C 1.089 -3.267 1.089", "C 3.267 -1.089 1.089", "C 3.267 1.089 -1.089", "C -3.267 -1.089 -1.089", "C -3.267 1.089 1.089", "C -1.089 -1.089 -3.267", "C -1.089 1.089 3.267", "C -1.089 3.267 1.089", "C -1.089 -3.267 -1.089"]}, "lattice_strain": {"method": "r²SCAN in VASP 6.6.1 (our patched build): the doped cell's stress, less the undoped cell's and corrected for the plane waves' cutoff and the forces left on its atoms, over the host's stiffness. This is the strain that would free the cell, to first order, averaged over the dopant's orientations. It includes the free carriers' own effect. The bands below are at the undoped lattice, and the gap's further change is the undoped host's under this strain, in r²SCAN.", "known_error": "Against measured lattices, for 17 dopants in Si, Ge, diamond, GaAs, GaSb and two oxides, the median error in the strain over the dopants' density was 0.25 Å³, or 9%, with every sign right, which passed our check. In those oxides, Nb's in SrTiO₃ was 1% too large, and Sn's in In₂O₃ 37% too small. It has no layered host.", "mean_linear_strain_percent": 0.528, "linear_strain_over_the_dopants'_density_ang3": 3.49, "gap's_further_change_eV": 0.01}, "bands": {"method": "Each method is a self-consistent run in VASP 6.6.1 (our patched build) on the structure above, with a Gaussian smearing of 0.08 eV and no spin–orbit coupling. Our own script unfolds its orbitals by projecting them on the host's Bloch states. A doped cell's band edge is where most of the weight of the host's edge state has gone, so the dopant's own states may lie in the gap beyond it. Where the dopant splits degenerate states, an edge or valley is the mean of those that fold onto one k-point of the cell. Changes are from the same cell with no dopant, and an edge's own shift is against the mean potential at the cores of the host's atoms beyond the dopant's neighbours. A share on an atom is that of the weight within all the atoms' spheres. Carriers count as free where over half of their orbital (or 35%, if that gives a whole number of them) lies on the host's few states nearest the edge, or nearly all on its nearest dozen, and the edge itself holds some. Two filled orbitals that share one such state evenly count as one. The plane waves reach 430 eV, with the PAW files C_GW, In_d_GW and Si_GW. Levels are from the doped cell's valence edge, and their ranges are over the k-points that were run. The dopant's own are the states with over a quarter of their weight on it, within the energies that were looked at. For these levels, an edge that isn't well defined is taken as the undoped cell's, aligned by the potential at the cores, or, in a cell with no free carriers or partly filled band, as its lowest empty level, if that is higher.", "known_error": "Which of a dopant's carriers are bound, and its own levels, weren't checked against measurements, and one dopant in a cell can't be a mixture of charge states. Mo on 6.25% of In₂O₃'s In sites has no free electrons here in HSE06, though measured Mo-doped films have 2 to 5×10²⁰ cm⁻³. In our tests on F in ZnO and Al in Si, a cutoff of 620 eV with finer grids moved the meta-GGAs' change of gap, Fermi level and mass by at most 1%. For Al in 54 atoms of Si, a finer k-mesh moved HSE06's by 3%, 1% and under 1%. The array's shape matters. For 147 dopants in two shapes of cell, scaled to one concentration, r²SCAN's change of gap differed by a median of 0.012 eV (28% of it), and for one in ten by over 0.04 eV, or more than its own size.", "HSE06, a screened hybrid": {"k_mesh": "2×2×2, shifted off Γ", "spin": "It was started with a moment, and the array's moments are all parallel. An edge's level is the two spins' mean.", "outcome": "The dopant mixes so strongly with the host's valence band that its holes are neither clearly free nor clearly bound, so they are given no number, Fermi level or mass.", "moment_bohr_magnetons": {"in_the_dopant's_sphere": 0.07, "in_its_neighbours'": 0.28}, "undoped_gap_eV": 2.223, "conduction_edge": {"shift_eV": 0.105, "weight_kept_percent": 96, "on_the_dopant_percent": 3.2, "minority_spin_over_majority_eV": 0.005}, "valence_edge": {"note": "It isn't well defined, since the dopant spreads its weight over levels that lie well apart.", "split_in_the_minority_spin_between": [{"shift_eV": -0.371, "weight_percent": 39}, {"shift_eV": 0.394, "weight_percent": 57}]}, "impurity_bands_in_the_gap": [{"spin": "minority", "mean_eV": 0.29, "range_eV": [0.11, 0.39], "filled_percent": 50, "on_the_dopant_percent": 13, "on_its_neighbours_percent": 31, "can_hold_electrons": 2}], "energies_looked_at_eV": [-1.0, 5.8]}, "r²SCAN, a meta-GGA": {"k_mesh": "6×6×6, shifted off Γ", "spin": "It was started with a moment, and the array's moments are all parallel. An edge's level is the two spins' mean.", "outcome": "The dopant mixes so strongly with the host's valence band that its holes are neither clearly free nor clearly bound, so they are given no number, Fermi level or mass.", "moment_bohr_magnetons": {"cell": 0.72, "in_the_dopant's_sphere": 0.04, "in_its_neighbours'": 0.19}, "undoped_gap_eV": 1.72, "conduction_edge": {"shift_eV": 0.113, "weight_kept_percent": 96, "on_the_dopant_percent": 3.2, "minority_spin_over_majority_eV": 0.006}, "valence_edge": {"note": "It isn't well defined, since the dopant spreads its weight over levels that lie well apart.", "split_in_the_minority_spin_between": [{"shift_eV": -0.392, "weight_percent": 33}, {"shift_eV": 0.253, "weight_percent": 63}]}, "impurity_bands_in_the_gap": [{"spin": "minority", "mean_eV": 0.1, "range_eV": [-0.04, 0.25], "filled_percent": 58, "on_the_dopant_percent": 12, "on_its_neighbours_percent": 29, "can_hold_electrons": 2}], "energies_looked_at_eV": [-1.1, 5.3]}, "TASK, a meta-GGA made for band gaps": {"k_mesh": "6×6×6, shifted off Γ", "spin": "It was started with a moment, and the array's moments are all parallel. An edge's level is the two spins' mean.", "outcome": "The dopant mixes so strongly with the host's valence band that its holes are neither clearly free nor clearly bound, so they are given no number, Fermi level or mass.", "moment_bohr_magnetons": {"cell": 0.73, "in_the_dopant's_sphere": 0.05, "in_its_neighbours'": 0.2}, "undoped_gap_eV": 1.99, "conduction_edge": {"shift_eV": 0.12, "weight_kept_percent": 96, "on_the_dopant_percent": 3.3, "minority_spin_over_majority_eV": 0.003}, "valence_edge": {"note": "It isn't well defined, since the dopant spreads its weight over levels that lie well apart.", "split_in_the_minority_spin_between": [{"shift_eV": -0.418, "weight_percent": 31}, {"shift_eV": 0.264, "weight_percent": 65}]}, "impurity_bands_in_the_gap": [{"spin": "minority", "mean_eV": 0.11, "range_eV": [-0.04, 0.26], "filled_percent": 57, "on_the_dopant_percent": 12, "on_its_neighbours_percent": 29, "can_hold_electrons": 2}], "energies_looked_at_eV": [-0.9, 5.6]}, "LAK, a meta-GGA made for gaps and bonding": {"k_mesh": "6×6×6, shifted off Γ", "spin": "It was started with a moment, and the array's moments are all parallel. An edge's level is the two spins' mean.", "outcome": "The dopant mixes so strongly with the host's valence band that its holes are neither clearly free nor clearly bound, so they are given no number, Fermi level or mass.", "moment_bohr_magnetons": {"cell": 0.88, "in_the_dopant's_sphere": 0.07, "in_its_neighbours'": 0.24}, "undoped_gap_eV": 2.134, "conduction_edge": {"shift_eV": 0.095, "weight_kept_percent": 97, "on_the_dopant_percent": 3.2, "minority_spin_over_majority_eV": -0.002}, "valence_edge": {"note": "It isn't well defined, since the dopant spreads its weight over levels that lie well apart.", "split_in_the_minority_spin_between": [{"shift_eV": -0.371, "weight_percent": 37}, {"shift_eV": 0.302, "weight_percent": 60}]}, "impurity_bands_in_the_gap": [{"spin": "minority", "mean_eV": 0.16, "range_eV": [0.03, 0.3], "filled_percent": 54, "on_the_dopant_percent": 13, "on_its_neighbours_percent": 30, "can_hold_electrons": 2}], "energies_looked_at_eV": [-0.9, 5.7]}}, "run_times": ["PBEsol relaxation of a doped cell in VASP, 6 runs (64 atoms): 207 to 345 s each on 8 vCPUs (AMD EPYC, Intel Xeon).", "r²SCAN relaxation of a doped cell in VASP, 2 runs (64 atoms): 376 to 795 s each on 16 vCPUs (AMD EPYC).", "r²SCAN relaxation of a doped cell in VASP, 2 runs (64 atoms): 732 to 2,725 s each on 32 vCPUs (AMD EPYC).", "r²SCAN bands of the doped cell in VASP, 2 runs (64 atoms): 666 to 982 s each on 32 vCPUs (Intel Xeon).", "r²SCAN stress of the doped cell in VASP (64 atoms): 1,310 s on 16 vCPUs (AMD EPYC).", "r²SCAN stress of the undoped cell in VASP (64 atoms): 583 s on 8 vCPUs (AMD EPYC).", "r²SCAN bands of the undoped cell in VASP (64 atoms): 522 s on 16 vCPUs (AMD EPYC).", "r²SCAN bands of the undoped cell with carriers in a uniform background in VASP (64 atoms): 533 s on 16 vCPUs (AMD EPYC).", "TASK bands of the doped cell in VASP (64 atoms): 490 s on 32 vCPUs (AMD EPYC).", "TASK bands of the undoped cell in VASP (64 atoms): 516 s on 16 vCPUs (AMD EPYC).", "TASK bands of the undoped cell with carriers in a uniform background in VASP (64 atoms): 526 s on 16 vCPUs (AMD EPYC).", "LAK bands of the doped cell in VASP (64 atoms): 462 s on 32 vCPUs (AMD EPYC).", "LAK bands of the undoped cell in VASP (64 atoms): 555 s on 16 vCPUs (AMD EPYC).", "LAK bands of the undoped cell with carriers in a uniform background in VASP (64 atoms): 528 s on 16 vCPUs (AMD EPYC).", "HSE06 bands of the doped cell in VASP (64 atoms): 4,722 s on 32 vCPUs (Intel Xeon).", "HSE06 bands of the undoped cell in VASP (64 atoms): 884 s on 32 vCPUs (AMD EPYC).", "HSE06 bands of the undoped cell with carriers in a uniform background in VASP (64 atoms): 770 s on 32 vCPUs (AMD EPYC)."]}